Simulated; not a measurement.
{"material": "amorphous Al₀.₉Sc₀.₁O₁.₀₉N₀.₂₇ on Si", "family": "amorphous insulators on silicon, germanium and other cubic channels", "design": {"channel": "Si", "host": "Al", "guest": "Sc", "share": 0.1, "nitrogen": 0.2}, "what": "one periodic stack of amorphous Al₀.₉Sc₀.₁O₁.₀₉N₀.₂₇ and Si(001), with two interfaces", "formula": "Al53Sc6N19O76Si88", "method": "A stack is periodic, with two abrupt interfaces on Si(001), and has no native oxide, interlayer, hydrogen or fixed charge. The insulator has just enough extra anions to take the electrons of the faces' cut bonds. The insulator was melted and quenched between the faces by the learned potential PET-MAD, with every mass set to 25 u, under restraints that keep the channel whole, its back bonds free of anions, the anions apart and the film unpolarised. Then r²SCAN relaxed it for up to about eight steps at one k-point, with the channel's inner planes held, and lined up the two sides by the potentials at their atoms. The insulator's edges are medians over 6 cells of the glass alone, which PET-MAD quenched and r²SCAN relaxed. They are from PBE0 with 1/ε∞ of exact exchange, in one snapshot of PET-MAD's zero-point and 300 K vibrations. The channel's edges are HSE06's at r²SCAN's lattice, with the valence edge raised as spin–orbit coupling raises r²SCAN's. The code is our DFT code, but for the channel's lattice and spin–orbit shift and the glass's ε∞, which are VASP's.", "check_against_measurements": {"summary": "This method failed its check, against internal photoemission from one group on 12 channels and photoemission from seven groups on silicon. Between channels, a change in the insulator's conduction edge over the channel's valence edge was 0.68 eV off (root mean square), where 0.5 was allowed and predicting no change gives 0.70. A change of insulator was 0.69 eV off for electrons, against 0.64, and 0.87 for holes, against 0.92. Without silica, both were about twice as far off as predicting no change. Against internal photoemission, the conduction edges of insulators other than silica lay 0.5 eV too low on silicon, on average, and 0.5 eV too high on germanium. Barriers for holes were 0.7 eV too high on average, and Al₂O₃'s and HfO₂'s on silicon 0.9 to 2.3 eV too high. Nine of the alloy channels weren't compared, SiGe among them. The channel's gap, which the barrier for electrons subtracts, is unchecked, as are the density, the permittivity and the bonds.", "properties": {}}, "caveats": ["The potential feels no long-range field, and it sets where the ions near the interface end up, and so the interface's dipole. Melting eight pairs again in r²SCAN moved their mean barriers by up to 0.7 eV, and the standard errors leave that out.", "A stack has a gap if r²SCAN gives it over 0.3 eV at its one k-point. The others are averaged in, and the mean is unsound if they are the majority.", "By our own rule, a cell is partly crystallised if its cations' strongest Bragg peak is over half a perfect crystal's. Glassy ones have 0.15 to 0.4 of it, and some lie between.", "The hybrid's gaps of these glasses can miss those of real films by about 2 eV either way. Silica's is 9.9 eV against a measured 8.9 (Afanas'ev and Stesmans, 2000)."], "why_null": "On silicon, melts by this potential put the conduction edges of Al₂O₃, AlN and ZrO₂ 0.9 to 1.7 eV below those from internal photoemission, so such melts' barriers are left null where the cations are mostly Al or mostly Zr.", "against_photoemission": "This very pair wasn't compared. In the check's Al₂O₃ on Si, the insulator's conduction edge over the channel's valence edge is 1.37 eV below the median of 4 series of measurements (whose values span 0.6 eV), and the barrier for holes is 1.87 eV above the median of 6 series of measurements (whose values span 1.0 eV). Nitrogen moves the valence edge, and this design may miss by another amount.", "this_stack": {"electron_barrier_ev": null, "hole_barrier_ev": null, "r2scan_gap_at_one_k_point_ev": 1.181}, "mean_of_all_stacks": {"electron_barrier_ev": null, "hole_barrier_ev": null, "percent_with_a_gap": 100.0}, "partly_crystallised": false, "strongest_bragg_peak_of_the_cations": 0.276, "mean_atom_of_the_channel_faces": {"bonds_to_insulator_anions": 2.0, "bonds_to_insulator_cations": 0.312, "bonds_along_the_face": 0.0, "share_with_under_four_bonds": 0.0}, "largest_force_left_ev_angstrom": 0.057, "quench_ps": 13.8, "structure_from_learned_potential": {"lattice_angstrom": [[10.88, 0.0, 0.0], [0.0, 10.88, 0.0], [0.0, 0.0, 30.875]], "sites_fractional": [["Si", 0.0063, 0.0187, 0.4301], ["Si", 0.2135, 0.216, 0.4429], ["Si", 0.0275, 0.5388, 0.4403], ["Si", 0.2384, 0.7448, 0.4324], ["Si", 0.5311, 0.0282, 0.4443], ["Si", 0.7328, 0.2474, 0.4514], ["Si", 0.5104, 0.5068, 0.4425], ["Si", 0.8116, 0.8156, 0.4396], ["Si", 0.1281, 0.3801, 0.3997], ["Si", 0.3747, 0.1244, 0.401], ["Si", 0.1276, 0.8832, 0.3903], ["Si", 0.3829, 0.6257, 0.3958], ["Si", 0.6231, 0.3709, 0.3995], ["Si", 0.8694, 0.1476, 0.3967], ["Si", 0.6377, 0.887, 0.3991], ["Si", 0.8828, 0.6422, 0.3978], ["Si", 0.0023, 0.2604, 0.3528], ["Si", 0.2594, 0.0057, 0.3513], ["Si", 0.003, 0.7533, 0.3498], ["Si", 0.2539, 0.5, 0.3531], ["Si", 0.4994, 0.2486, 0.3543], ["Si", 0.755, 0.0102, 0.3525], ["Si", 0.5081, 0.757, 0.3541], ["Si", 0.7509, 0.5031, 0.3559], ["Si", 0.125, 0.125, 0.3083], ["Si", 0.375, 0.375, 0.3083], ["Si", 0.125, 0.625, 0.3083], ["Si", 0.375, 0.875, 0.3083], ["Si", 0.625, 0.125, 0.3083], ["Si", 0.875, 0.375, 0.3083], ["Si", 0.625, 0.625, 0.3083], ["Si", 0.875, 0.875, 0.3083], ["Si", 0.0, 0.0, 0.2643], ["Si", 0.25, 0.25, 0.2643], ["Si", 0.0, 0.5, 0.2643], ["Si", 0.25, 0.75, 0.2643], ["Si", 0.5, 0.0, 0.2643], ["Si", 0.75, 0.25, 0.2643], ["Si", 0.5, 0.5, 0.2643], ["Si", 0.75, 0.75, 0.2643], ["Si", 0.125, 0.375, 0.2202], ["Si", 0.375, 0.125, 0.2202], ["Si", 0.125, 0.875, 0.2202], ["Si", 0.375, 0.625, 0.2202], ["Si", 0.625, 0.375, 0.2202], ["Si", 0.875, 0.125, 0.2202], ["Si", 0.625, 0.875, 0.2202], ["Si", 0.875, 0.625, 0.2202], ["Si", 0.0, 0.25, 0.1762], ["Si", 0.25, 0.0, 0.1762], ["Si", 0.0, 0.75, 0.1762], ["Si", 0.25, 0.5, 0.1762], ["Si", 0.5, 0.25, 0.1762], ["Si", 0.75, 0.0, 0.1762], ["Si", 0.5, 0.75, 0.1762], ["Si", 0.75, 0.5, 0.1762], ["Si", 0.125, 0.125, 0.1321], ["Si", 0.375, 0.375, 0.1321], ["Si", 0.125, 0.625, 0.1321], ["Si", 0.375, 0.875, 0.1321], ["Si", 0.625, 0.125, 0.1321], ["Si", 0.875, 0.375, 0.1321], ["Si", 0.625, 0.625, 0.1321], ["Si", 0.875, 0.875, 0.1321], ["Si", 0.0003, 0.0023, 0.0866], ["Si", 0.2432, 0.253, 0.0849], ["Si", 0.001, 0.4996, 0.0865], ["Si", 0.2557, 0.746, 0.086], ["Si", 0.5048, 0.9903, 0.0873], ["Si", 0.7438, 0.2529, 0.0882], ["Si", 0.4955, 0.4983, 0.0862], ["Si", 0.7533, 0.7484, 0.0878], ["Si", 0.1147, 0.3781, 0.0363], ["Si", 0.3666, 0.1088, 0.0473], ["Si", 0.1266, 0.8713, 0.0444], ["Si", 0.3778, 0.6194, 0.0373], ["Si", 0.6146, 0.37, 0.0417], ["Si", 0.8724, 0.1349, 0.0442], ["Si", 0.6295, 0.8608, 0.0399], ["Si", 0.8763, 0.6268, 0.0429], ["Si", 0.9392, 0.2935, 0.9949], ["Si", 0.2512, 0.9875, 0.9982], ["Si", 0.0262, 0.7341, 0.9981], ["Si", 0.2259, 0.5232, 0.9905], ["Si", 0.5011, 0.2075, 0.0021], ["Si", 0.7413, 0.0131, 0.0025], ["Si", 0.5408, 0.7035, 0.9919], ["Si", 0.74, 0.5058, 0.0005], ["O", 0.9622, 0.4653, 0.5712], ["O", 0.349, 0.1559, 0.6254], ["Al", 0.1929, 0.892, 0.8634], ["O", 0.5736, 0.5503, 0.6968], ["Al", 0.0862, 0.0533, 0.7828], ["O", 0.0281, 0.4185, 0.7965], ["Sc", 0.9329, 0.3833, 0.7258], ["Al", 0.8724, 0.4029, 0.6154], ["N", 0.5026, 0.9882, 0.9004], ["N", 0.0304, 0.0173, 0.7278], ["O", 0.6855, 0.1855, 0.9004], ["Al", 0.4084, 0.8577, 0.9179], ["O", 0.5624, 0.1802, 0.5666], ["O", 0.1333, 0.6487, 0.4571], ["N", 0.7678, 0.0017, 0.9472], ["O", 0.8008, 0.2814, 0.5914], ["O", 0.5945, 0.8458, 0.6691], ["Al", 0.5489, 0.6516, 0.7404], ["Sc", 0.4258, 0.5687, 0.554], ["O", 0.6292, 0.1349, 0.4593], ["Al", 0.982, 0.6936, 0.6856], ["O", 0.8601, 0.7937, 0.693], ["Al", 0.7283, 0.2043, 0.5503], ["O", 0.4068, 0.1196, 0.8378], ["O", 0.6882, 0.7145, 0.7615], ["Al", 0.9811, 0.3017, 0.8337], ["N", 0.8389, 0.4081, 0.9749], ["O", 0.6405, 0.58, 0.4515], ["O", 0.0501, 0.9455, 0.6451], ["Al", 0.1741, 0.4829, 0.805], ["Sc", 0.0965, 0.1271, 0.9185], ["O", 0.2374, 0.6321, 0.7924], ["Al", 0.6719, 0.6545, 0.499], ["N", 0.4832, 0.9007, 0.5748], ["Al", 0.5957, 0.5017, 0.6433], ["O", 0.3371, 0.2959, 0.8839], ["N", 0.353, 0.8313, 0.8576], ["N", 0.2234, 0.5241, 0.5353], ["O", 0.4351, 0.5881, 0.8694], ["N", 0.1135, 0.7421, 0.8729], ["O", 0.093, 0.926, 0.8178], ["Al", 0.3848, 0.118, 0.8999], ["O", 0.4245, 0.7631, 0.7358], ["Al", 0.5492, 0.7827, 0.6165], ["Al", 0.723, 0.6303, 0.5898], ["O", 0.3246, 0.7372, 0.5539], ["O", 0.073, 0.4597, 0.9192], ["Al", 0.4649, 0.9621, 0.8416], ["Al", 0.8454, 0.1534, 0.9133], ["O", 0.1941, 0.5268, 0.6277], ["Al", 0.8627, 0.438, 0.5228], ["O", 0.326, 0.9024, 0.9639], ["O", 0.112, 0.3474, 0.7208], ["Al", 0.1835, 0.0511, 0.6282], ["Al", 0.9171, 0.413, 0.9208], ["O", 0.3221, 0.264, 0.7036], ["N", 0.7754, 0.2979, 0.5017], ["O", 0.2626, 0.2626, 0.489], ["Al", 0.5832, 0.0904, 0.7537], ["Al", 0.2024, 0.6811, 0.5161], ["O", 0.953, 0.0319, 0.8947], ["Al", 0.0513, 0.8306, 0.5955], ["Sc", 0.8564, 0.0869, 0.7595], ["O", 0.7233, 0.7935, 0.5987], ["Sc", 0.1437, 0.3554, 0.658], ["O", 0.5446, 0.2669, 0.7435], ["O", 0.0862, 0.176, 0.6426], ["N", 0.6437, 0.5987, 0.9695], ["Al", 0.2748, 0.6791, 0.7409], ["Sc", 0.4535, 0.4093, 0.7155], ["O", 0.198, 0.9358, 0.587], ["O", 0.9574, 0.4899, 0.4819], ["O", 0.3156, 0.5517, 0.7055], ["O", 0.8964, 0.5813, 0.9063], ["O", 0.2829, 0.3609, 0.7918], ["Al", 0.3662, 0.1222, 0.6821], ["O", 0.1281, 0.2684, 0.8624], ["Al", 0.9624, 0.0902, 0.6746], ["Al", 0.8824, 0.9015, 0.9217], ["O", 0.9647, 0.8028, 0.9553], ["N", 0.4555, 0.2042, 0.9482], ["Al", 0.5403, 0.5269, 0.8319], ["Al", 0.6629, 0.3246, 0.7794], ["Al", 0.7968, 0.9435, 0.5955], ["Al", 0.2239, 0.2714, 0.7489], ["Al", 0.7052, 0.873, 0.7786], ["O", 0.7702, 0.4409, 0.7635], ["O", 0.2203, 0.1422, 0.7827], ["O", 0.6623, 0.6083, 0.8633], ["Al", 0.3323, 0.8512, 0.595], ["O", 0.2606, 0.9965, 0.6789], ["O", 0.5262, 0.6972, 0.5145], ["N", 0.913, 0.9262, 0.4613], ["N", 0.7359, 0.0259, 0.546], ["O", 0.4731, 0.0332, 0.7113], ["O", 0.4887, 0.7304, 0.9396], ["O", 0.9304, 0.9025, 0.5654], ["Al", 0.823, 0.602, 0.7653], ["O", 0.4935, 0.9701, 0.4937], ["O", 0.7063, 0.9785, 0.7319], ["N", 0.9643, 0.238, 0.9441], ["O", 0.6155, 0.1047, 0.992], ["O", 0.5716, 0.4233, 0.9109], ["N", 0.1295, 0.638, 0.9718], ["O", 0.436, 0.4676, 0.487], ["N", 0.555, 0.6148, 0.6017], ["Al", 0.0987, 0.5641, 0.5796], ["Al", 0.0549, 0.6344, 0.9162], ["O", 0.1093, 0.1091, 0.4537], ["Al", 0.5641, 0.0235, 0.5476], ["O", 0.0843, 0.7171, 0.5527], ["O", 0.5673, 0.9536, 0.7961], ["O", 0.975, 0.1655, 0.801], ["Al", 0.4407, 0.8699, 0.6912], ["O", 0.1686, 0.0888, 0.9736], ["O", 0.9709, 0.4011, 0.6591], ["O", 0.7061, 0.1685, 0.7843], ["Al", 0.8166, 0.6547, 0.8662], ["Al", 0.4576, 0.2662, 0.6009], ["Al", 0.4318, 0.3566, 0.9275], ["N", 0.3701, 0.7748, 0.6454], ["O", 0.5017, 0.5382, 0.7768], ["O", 0.887, 0.6657, 0.8134], ["Al", 0.2565, 0.6479, 0.6612], ["O", 0.2367, 0.0411, 0.8873], ["O", 0.7631, 0.787, 0.4916], ["O", 0.016, 0.694, 0.6279], ["O", 0.7567, 0.5677, 0.5374], ["O", 0.814, 0.0096, 0.6472], ["O", 0.7574, 0.5132, 0.6286], ["O", 0.3973, 0.3729, 0.5646], ["O", 0.8518, 0.9106, 0.7961], ["N", 0.1533, 0.7414, 0.7028], ["Al", 0.1228, 0.9087, 0.6971], ["Al", 0.96, 0.8218, 0.8302], ["O", 0.9295, 0.5777, 0.7227], ["O", 0.2946, 0.7921, 0.4799], ["O", 0.3028, 0.448, 0.9466], ["Al", 0.308, 0.3907, 0.5164], ["Al", 0.6108, 0.0751, 0.9328], ["Al", 0.7471, 0.8976, 0.6834], ["Al", 0.4313, 0.8259, 0.5182], ["Al", 0.2811, 0.2269, 0.8311], ["Al", 0.6853, 0.3346, 0.8783], ["O", 0.2175, 0.5122, 0.858], ["O", 0.848, 0.8126, 0.8755], ["O", 0.8787, 0.2041, 0.7072], ["O", 0.5125, 0.3606, 0.646], ["Al", 0.2028, 0.3976, 0.8965], ["N", 0.8538, 0.331, 0.8713], ["Al", 0.5652, 0.595, 0.9134], ["Al", 0.8463, 0.9232, 0.5157], ["Al", 0.2814, 0.6674, 0.8522], ["O", 0.6041, 0.3745, 0.8299]]}, "structure_after_r2scan": {"lattice_angstrom": [[10.88, 0.0, 0.0], [0.0, 10.88, 0.0], [0.0, 0.0, 30.875]], "sites_fractional": [["Si", 0.0056, 0.0172, 0.4313], ["Si", 0.2128, 0.2122, 0.4438], ["Si", 0.0248, 0.5367, 0.4406], ["Si", 0.2358, 0.7432, 0.4328], ["Si", 0.5299, 0.0264, 0.4447], ["Si", 0.7297, 0.2447, 0.4522], ["Si", 0.5092, 0.5052, 0.4422], ["Si", 0.8104, 0.8142, 0.4401], ["Si", 0.1269, 0.3775, 0.4008], ["Si", 0.3728, 0.122, 0.4014], ["Si", 0.1258, 0.8822, 0.3911], ["Si", 0.3813, 0.6255, 0.3963], ["Si", 0.622, 0.3686, 0.4], ["Si", 0.8683, 0.1463, 0.3981], ["Si", 0.6374, 0.886, 0.3996], ["Si", 0.8815, 0.6409, 0.3981], ["Si", 0.0007, 0.2588, 0.3532], ["Si", 0.2581, 0.0036, 0.3513], ["Si", 0.0022, 0.7522, 0.3499], ["Si", 0.2524, 0.4985, 0.3534], ["Si", 0.4984, 0.247, 0.3542], ["Si", 0.7547, 0.01, 0.3527], ["Si", 0.5072, 0.7563, 0.3541], ["Si", 0.7499, 0.5018, 0.3558], ["Si", 0.125, 0.125, 0.3083], ["Si", 0.375, 0.375, 0.3083], ["Si", 0.125, 0.625, 0.3083], ["Si", 0.375, 0.875, 0.3083], ["Si", 0.625, 0.125, 0.3083], ["Si", 0.875, 0.375, 0.3083], ["Si", 0.625, 0.625, 0.3083], ["Si", 0.875, 0.875, 0.3083], ["Si", 0.0, 0.0, 0.2643], ["Si", 0.25, 0.25, 0.2643], ["Si", 0.0, 0.5, 0.2643], ["Si", 0.25, 0.75, 0.2643], ["Si", 0.5, 0.0, 0.2643], ["Si", 0.75, 0.25, 0.2643], ["Si", 0.5, 0.5, 0.2643], ["Si", 0.75, 0.75, 0.2643], ["Si", 0.125, 0.375, 0.2202], ["Si", 0.375, 0.125, 0.2202], ["Si", 0.125, 0.875, 0.2202], ["Si", 0.375, 0.625, 0.2202], ["Si", 0.625, 0.375, 0.2202], ["Si", 0.875, 0.125, 0.2202], ["Si", 0.625, 0.875, 0.2202], ["Si", 0.875, 0.625, 0.2202], ["Si", 0.0, 0.25, 0.1762], ["Si", 0.25, 0.0, 0.1762], ["Si", 0.0, 0.75, 0.1762], ["Si", 0.25, 0.5, 0.1762], ["Si", 0.5, 0.25, 0.1762], ["Si", 0.75, 0.0, 0.1762], ["Si", 0.5, 0.75, 0.1762], ["Si", 0.75, 0.5, 0.1762], ["Si", 0.125, 0.125, 0.1321], ["Si", 0.375, 0.375, 0.1321], ["Si", 0.125, 0.625, 0.1321], ["Si", 0.375, 0.875, 0.1321], ["Si", 0.625, 0.125, 0.1321], ["Si", 0.875, 0.375, 0.1321], ["Si", 0.625, 0.625, 0.1321], ["Si", 0.875, 0.875, 0.1321], ["Si", 0.0008, 0.0013, 0.0874], ["Si", 0.2439, 0.2515, 0.0859], ["Si", 0.002, 0.4985, 0.0869], ["Si", 0.2554, 0.7461, 0.0866], ["Si", 0.5055, 0.9897, 0.0881], ["Si", 0.7437, 0.2516, 0.0886], ["Si", 0.4959, 0.4978, 0.0868], ["Si", 0.7535, 0.7475, 0.0885], ["Si", 0.1154, 0.3729, 0.0372], ["Si", 0.3664, 0.1075, 0.0486], ["Si", 0.1252, 0.8703, 0.045], ["Si", 0.3769, 0.6187, 0.0381], ["Si", 0.613, 0.368, 0.0423], ["Si", 0.8729, 0.1322, 0.0452], ["Si", 0.6279, 0.8585, 0.0408], ["Si", 0.8746, 0.6248, 0.0442], ["Si", 0.9397, 0.2899, 0.9969], ["Si", 0.2524, 0.9857, 0.9999], ["Si", 0.024, 0.73, 0.0006], ["Si", 0.2263, 0.5176, 0.9933], ["Si", 0.5015, 0.2038, 0.0035], ["Si", 0.7403, 0.0106, 0.0044], ["Si", 0.5397, 0.7009, 0.9934], ["Si", 0.7401, 0.5024, 0.0027], ["O", 0.9579, 0.4553, 0.5715], ["O", 0.3426, 0.1518, 0.6256], ["Al", 0.1913, 0.8823, 0.8653], ["O", 0.5643, 0.5424, 0.6977], ["Al", 0.0771, 0.0455, 0.7853], ["O", 0.024, 0.415, 0.799], ["Sc", 0.9241, 0.3794, 0.7255], ["Al", 0.867, 0.3948, 0.6156], ["N", 0.5015, 0.9853, 0.9012], ["N", 0.0232, 0.0139, 0.7298], ["O", 0.6843, 0.1816, 0.9024], ["Al", 0.4067, 0.8545, 0.9187], ["O", 0.5577, 0.1743, 0.5678], ["O", 0.1307, 0.6471, 0.4581], ["N", 0.7667, 0.9969, 0.9492], ["O", 0.7965, 0.2686, 0.5944], ["O", 0.5866, 0.8407, 0.6699], ["Al", 0.5405, 0.6444, 0.7413], ["Sc", 0.4244, 0.565, 0.5538], ["O", 0.626, 0.1328, 0.4619], ["Al", 0.9726, 0.6936, 0.6881], ["O", 0.8502, 0.7918, 0.6994], ["Al", 0.7249, 0.1991, 0.5513], ["O", 0.4023, 0.1171, 0.8392], ["O", 0.6782, 0.7105, 0.7626], ["Al", 0.9779, 0.2963, 0.8353], ["N", 0.8414, 0.4059, 0.9775], ["O", 0.6386, 0.5773, 0.4527], ["O", 0.0421, 0.9462, 0.647], ["Al", 0.1716, 0.4778, 0.8062], ["Sc", 0.0958, 0.1229, 0.9205], ["O", 0.2333, 0.6267, 0.7937], ["Al", 0.6703, 0.6527, 0.4994], ["N", 0.478, 0.8962, 0.5755], ["Al", 0.5888, 0.4944, 0.644], ["O", 0.3336, 0.289, 0.8865], ["N", 0.3538, 0.8279, 0.8578], ["N", 0.2228, 0.517, 0.5341], ["O", 0.4357, 0.5849, 0.8717], ["N", 0.1332, 0.73, 0.8803], ["O", 0.0806, 0.9156, 0.8208], ["Al", 0.3828, 0.1141, 0.9013], ["O", 0.4167, 0.7559, 0.7364], ["Al", 0.543, 0.7776, 0.6169], ["Al", 0.7177, 0.6245, 0.5909], ["O", 0.3213, 0.731, 0.5544], ["O", 0.0744, 0.4534, 0.9217], ["Al", 0.4601, 0.9597, 0.8424], ["Al", 0.8443, 0.1512, 0.9143], ["O", 0.1831, 0.5233, 0.6276], ["Al", 0.8582, 0.4356, 0.5222], ["O", 0.328, 0.9019, 0.9654], ["O", 0.1018, 0.3379, 0.7222], ["Al", 0.1752, 0.0465, 0.6287], ["Al", 0.9183, 0.4073, 0.9229], ["O", 0.312, 0.2575, 0.7045], ["N", 0.7724, 0.295, 0.5033], ["O", 0.2647, 0.2549, 0.4903], ["Al", 0.5746, 0.0886, 0.7537], ["Al", 0.1988, 0.6761, 0.5162], ["O", 0.9513, 0.0278, 0.8968], ["Al", 0.0439, 0.8224, 0.5962], ["Sc", 0.8484, 0.0855, 0.7595], ["O", 0.7176, 0.7877, 0.6007], ["Sc", 0.1367, 0.3508, 0.6596], ["O", 0.5341, 0.2643, 0.7447], ["O", 0.0805, 0.1735, 0.6436], ["N", 0.6421, 0.5951, 0.9719], ["Al", 0.2661, 0.6736, 0.7418], ["Sc", 0.4419, 0.4038, 0.7155], ["O", 0.1898, 0.9281, 0.5887], ["O", 0.956, 0.4927, 0.4836], ["O", 0.3035, 0.5457, 0.7059], ["O", 0.899, 0.5761, 0.9074], ["O", 0.276, 0.3519, 0.7922], ["Al", 0.3593, 0.1177, 0.6819], ["O", 0.1253, 0.2623, 0.8637], ["Al", 0.9558, 0.0854, 0.6747], ["Al", 0.8819, 0.8974, 0.9238], ["O", 0.9638, 0.7972, 0.9572], ["N", 0.4545, 0.1993, 0.95], ["Al", 0.5387, 0.5238, 0.8336], ["Al", 0.6538, 0.3233, 0.7799], ["Al", 0.7914, 0.9373, 0.5958], ["Al", 0.2138, 0.2608, 0.7502], ["Al", 0.6919, 0.8711, 0.7772], ["O", 0.7628, 0.4388, 0.764], ["O", 0.2121, 0.1331, 0.7852], ["O", 0.663, 0.6037, 0.8652], ["Al", 0.3264, 0.8459, 0.5952], ["O", 0.2522, 0.9941, 0.6796], ["O", 0.5255, 0.6948, 0.5162], ["N", 0.9115, 0.9243, 0.4623], ["N", 0.7313, 0.0208, 0.547], ["O", 0.4647, 0.0284, 0.7118], ["O", 0.4888, 0.7279, 0.941], ["O", 0.9254, 0.8963, 0.566], ["Al", 0.8154, 0.6003, 0.7654], ["O", 0.4911, 0.9656, 0.4941], ["O", 0.6972, 0.9778, 0.7315], ["N", 0.9625, 0.2333, 0.9461], ["O", 0.6164, 0.1028, 0.9938], ["O", 0.5708, 0.4186, 0.9129], ["N", 0.1259, 0.6301, 0.9764], ["O", 0.4379, 0.4649, 0.4876], ["N", 0.5496, 0.6097, 0.6031], ["Al", 0.0993, 0.5475, 0.5763], ["Al", 0.058, 0.628, 0.9197], ["O", 0.1076, 0.107, 0.4559], ["Al", 0.5594, 0.0188, 0.5477], ["O", 0.0826, 0.7055, 0.5553], ["O", 0.5588, 0.954, 0.7957], ["O", 0.9672, 0.1594, 0.8029], ["Al", 0.4332, 0.8631, 0.6917], ["O", 0.1703, 0.0885, 0.9754], ["O", 0.9638, 0.3971, 0.6601], ["O", 0.699, 0.1679, 0.784], ["Al", 0.818, 0.6494, 0.8676], ["Al", 0.4519, 0.261, 0.6009], ["Al", 0.4302, 0.3525, 0.9295], ["N", 0.3624, 0.7696, 0.646], ["O", 0.4975, 0.532, 0.7785], ["O", 0.881, 0.6677, 0.8133], ["Al", 0.2454, 0.6452, 0.6614], ["O", 0.2339, 0.033, 0.8889], ["O", 0.7608, 0.7848, 0.4923], ["O", 0.0018, 0.6999, 0.6317], ["O", 0.7526, 0.5647, 0.5385], ["O", 0.8078, 0.0023, 0.648], ["O", 0.7507, 0.5047, 0.6289], ["O", 0.3966, 0.3705, 0.5651], ["O", 0.8345, 0.9139, 0.7969], ["N", 0.1454, 0.7391, 0.7045], ["Al", 0.1159, 0.9067, 0.6982], ["Al", 0.9389, 0.827, 0.8281], ["O", 0.924, 0.5737, 0.724], ["O", 0.2916, 0.7886, 0.481], ["O", 0.3022, 0.4447, 0.949], ["Al", 0.3116, 0.3856, 0.5155], ["Al", 0.6094, 0.0707, 0.9342], ["Al", 0.739, 0.8927, 0.6838], ["Al", 0.4279, 0.8218, 0.5183], ["Al", 0.2753, 0.2211, 0.8327], ["Al", 0.6835, 0.3299, 0.8798], ["O", 0.2214, 0.5025, 0.8586], ["O", 0.8498, 0.8079, 0.8771], ["O", 0.8717, 0.1993, 0.7073], ["O", 0.5043, 0.354, 0.647], ["Al", 0.2022, 0.3928, 0.898], ["N", 0.8526, 0.3239, 0.8741], ["Al", 0.5651, 0.5911, 0.9154], ["Al", 0.8425, 0.9203, 0.516], ["Al", 0.2824, 0.6609, 0.8553], ["O", 0.6026, 0.3714, 0.8316]]}, "definitions": "The barrier for holes is the channel's valence edge less the insulator's, and that for electrons is the insulator's conduction edge less the channel's. By our own rule, the glass's valence edge passes over one filled level for every 20 anions, which in oxides usually puts it 0.2 to 0.7 eV under the highest, and with nitrogen can put it further. Its conduction edge passes over up to as many empty levels that are spread over fewer than ten atoms.", "run_times": ["r²SCAN and HSE06 on the channel's crystal in our DFT code (8 atoms): 26 s on 16 vCPUs (Intel Xeon).", "melt, quench and vibrations of the glass with PET-MAD, 6 runs (123 atoms): 2,637 to 2,858 s each on 4 vCPUs (AMD EPYC).", "r²SCAN relaxation of the glass in our DFT code, 6 runs (123 atoms): 108 to 182 s each on 16 vCPUs (AMD EPYC).", "levels of the glass in our DFT code, once with HSE06 and twice with dielectric-dependent PBE0, 6 runs (123 atoms): 162 to 481 s each on 16 vCPUs (AMD EPYC, Intel Xeon).", "melt and quench of the insulator on the channel with PET-MAD, 10 runs (242 atoms): 594 to 1,226 s each on 16 vCPUs (AMD EPYC, Intel Xeon).", "r²SCAN relaxation of the stack in our DFT code, 10 runs (242 atoms): 80 to 140 s each on 16 vCPUs (AMD EPYC, Intel Xeon)."]}